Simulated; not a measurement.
{"material": "amorphous Sc₀.₈Ca₀.₂O₁.₄ on In₂AsP", "family": "amorphous insulators on silicon, germanium and other cubic channels", "design": {"channel": "In2AsP", "host": "Sc", "guest": "Ca", "share": 0.2, "nitrogen": 0}, "what": "one cell of amorphous Sc₀.₈Ca₀.₂O₁.₄", "formula": "Ca9Sc36O63", "method": "Quenched from the melt with the learned potential PET-MAD, which also gave the vibrations, and relaxed with its cell in r²SCAN (our DFT code). The gap with vibrations is from one snapshot, so its difference from the gap at rest is noisy. A gap is at Γ. It passes over one filled level for every 20 anions, and up to as many empty ones that are spread over fewer than ten atoms. Our DFT code is version 0.2.0, and VASP is version 6.6.1, in our patched build r10. PET-MAD gives forces in two ways, as the gradient of its energy and by a quicker direct prediction, which needn't agree with it. This cell was quenched with the gradient, and the glasses in the method's own check against measurements with the direct forces. The optical permittivity is from r²SCAN in VASP.", "check_against_measurements": {"summary": "This method failed its check, against internal photoemission from one group on 12 channels and photoemission from seven groups on silicon. Between channels, a change in the insulator's conduction edge over the channel's valence edge was 0.68 eV off (root mean square), where 0.5 was allowed and predicting no change gives 0.70. A change of insulator was 0.69 eV off for electrons, against 0.64, and 0.87 for holes, against 0.92. Without silica, both were about twice as far off as predicting no change. Against internal photoemission, the conduction edges of insulators other than silica lay 0.5 eV too low on silicon, on average, and 0.5 eV too high on germanium. Barriers for holes were 0.7 eV too high on average, and Al₂O₃'s and HfO₂'s on silicon 0.9 to 2.3 eV too high. Nine of the alloy channels weren't compared, SiGe among them. The channel's gap, which the barrier for electrons subtracts, is unchecked, as are the density, the permittivity and the bonds.", "properties": {}}, "caveats": ["By our own rule, a cell is partly crystallised if its cations' strongest Bragg peak is over half a perfect crystal's. Glassy ones have 0.15 to 0.4 of it, and some lie between.", "The hybrid's gaps of these glasses can miss those of real films by about 2 eV either way. Silica's is 9.9 eV against a measured 8.9 (Afanas'ev and Stesmans, 2000)."], "quench_ps": 13.8, "partly_crystallised": false, "density_g_cm3": 3.507, "optical_permittivity_zz": 4.006, "gap_ev": {"r2scan": 4.392, "hse06": 5.528, "dielectric_dependent_pbe0": 6.273, "dielectric_dependent_pbe0_with_vibrations": 6.138}, "cations": {"Ca": {"anions_around": 6.111, "median_bond_angstrom": 2.397}, "Sc": {"anions_around": 5.75, "median_bond_angstrom": 2.104}}, "largest_force_left_ev_angstrom": 0.021, "structure_from_learned_potential": {"lattice_angstrom": [[11.22, 0.0, 0.0], [0.0, 11.22, 0.0], [0.0, 0.0, 11.22]], "sites_fractional": [["Ca", 0.0771, 0.3271, 0.8953], ["O", 0.7437, 0.7427, 0.5032], ["O", 0.7326, 0.1913, 0.7332], ["Ca", 0.6315, 0.3829, 0.8522], ["Sc", 0.3175, 0.2435, 0.1765], ["O", 0.8446, 0.252, 0.4831], ["O", 0.7183, 0.507, 0.0501], ["Sc", 0.5075, 0.451, 0.4376], ["O", 0.0467, 0.4565, 0.7206], ["O", 0.3294, 0.0728, 0.254], ["O", 0.6892, 0.7689, 0.0478], ["O", 0.9274, 0.2224, 0.986], ["O", 0.8365, 0.898, 0.2659], ["O", 0.5419, 0.9159, 0.8609], ["Sc", 0.1494, 0.1022, 0.716], ["Ca", 0.2494, 0.7088, 0.4241], ["Sc", 0.8021, 0.3971, 0.3788], ["O", 0.911, 0.9499, 0.0062], ["Ca", 0.0652, 0.0842, 0.0625], ["Sc", 0.5969, 0.125, 0.0716], ["O", 0.0406, 0.7314, 0.444], ["Ca", 0.9772, 0.5889, 0.8486], ["Sc", 0.8703, 0.1266, 0.8443], ["Sc", 0.8939, 0.806, 0.1095], ["O", 0.5502, 0.597, 0.8626], ["O", 0.5031, 0.9279, 0.4248], ["O", 0.674, 0.2861, 0.0459], ["Sc", 0.396, 0.554, 0.9484], ["O", 0.7782, 0.5113, 0.7914], ["O", 0.5486, 0.0665, 0.6242], ["O", 0.4995, 0.5845, 0.1197], ["O", 0.4549, 0.1119, 0.9568], ["Sc", 0.3604, 0.9611, 0.9018], ["Sc", 0.3468, 0.5789, 0.2201], ["O", 0.1965, 0.6226, 0.6013], ["Sc", 0.822, 0.8356, 0.6396], ["O", 0.4136, 0.5975, 0.394], ["O", 0.9022, 0.9231, 0.5024], ["O", 0.5607, 0.2769, 0.491], ["Sc", 0.7536, 0.5855, 0.6309], ["Ca", 0.9017, 0.0752, 0.3659], ["O", 0.9219, 0.6898, 0.6647], ["Ca", 0.033, 0.5527, 0.1809], ["Sc", 0.2302, 0.9225, 0.2289], ["Sc", 0.5545, 0.3943, 0.1395], ["Sc", 0.6835, 0.6189, 0.194], ["O", 0.2274, 0.2366, 0.0199], ["Sc", 0.2092, 0.7474, 0.0339], ["O", 0.08, 0.0432, 0.8665], ["O", 0.3824, 0.4003, 0.2594], ["Sc", 0.2431, 0.722, 0.7437], ["Sc", 0.0803, 0.9035, 0.5269], ["Sc", 0.4002, 0.9624, 0.5665], ["O", 0.1885, 0.2616, 0.3012], ["Sc", 0.6627, 0.917, 0.3181], ["O", 0.3157, 0.7653, 0.2108], ["O", 0.6097, 0.7501, 0.2844], ["O", 0.2467, 0.9354, 0.0449], ["O", 0.4968, 0.2609, 0.7698], ["O", 0.0645, 0.7648, 0.1352], ["O", 0.3264, 0.039, 0.7436], ["O", 0.5727, 0.9894, 0.1873], ["O", 0.096, 0.0893, 0.5391], ["O", 0.6016, 0.5381, 0.5585], ["O", 0.4458, 0.3826, 0.9844], ["O", 0.2545, 0.5768, 0.0607], ["O", 0.5063, 0.2218, 0.2006], ["O", 0.9795, 0.4659, 0.0059], ["O", 0.4064, 0.7886, 0.6418], ["O", 0.2454, 0.2737, 0.7455], ["Sc", 0.5147, 0.7565, 0.7836], ["O", 0.856, 0.6555, 0.2373], ["Sc", 0.0266, 0.5878, 0.5577], ["Sc", 0.3591, 0.2541, 0.8925], ["Sc", 0.7417, 0.8896, 0.9115], ["O", 0.7058, 0.0654, 0.9337], ["O", 0.1206, 0.734, 0.8763], ["Sc", 0.8768, 0.7659, 0.3822], ["Sc", 0.9667, 0.3291, 0.605], ["O", 0.2395, 0.9131, 0.4354], ["O", 0.0849, 0.0262, 0.2711], ["O", 0.8969, 0.3793, 0.2387], ["O", 0.8696, 0.4921, 0.5196], ["O", 0.6459, 0.4586, 0.2986], ["O", 0.1276, 0.88, 0.6923], ["O", 0.8571, 0.9506, 0.773], ["Sc", 0.2331, 0.4052, 0.3906], ["Sc", 0.2251, 0.4463, 0.6684], ["O", 0.1831, 0.5502, 0.3114], ["O", 0.1033, 0.4009, 0.5141], ["Sc", 0.4217, 0.2395, 0.6085], ["O", 0.8748, 0.7418, 0.9256], ["Sc", 0.7216, 0.6302, 0.9188], ["O", 0.9927, 0.2137, 0.7345], ["Sc", 0.0107, 0.879, 0.8539], ["Sc", 0.5816, 0.0972, 0.7971], ["Sc", 0.8472, 0.3642, 0.0687], ["Ca", 0.4995, 0.8068, 0.121], ["O", 0.3518, 0.3916, 0.5375], ["O", 0.296, 0.5446, 0.7989], ["O", 0.6881, 0.0829, 0.3907], ["O", 0.3597, 0.1265, 0.4843], ["Ca", 0.542, 0.7232, 0.4756], ["Sc", 0.4939, 0.1023, 0.344], ["O", 0.6939, 0.7588, 0.7556], ["Sc", 0.689, 0.1707, 0.5502], ["Sc", 0.2003, 0.109, 0.3937], ["O", 0.361, 0.7667, 0.8999]]}, "structure_after_r2scan": {"lattice_angstrom": [[11.212, -0.078, -0.021], [-0.078, 11.391, 0.11], [-0.021, 0.11, 11.074]], "sites_fractional": [["Ca", 0.0781, 0.3309, 0.8973], ["O", 0.7408, 0.7426, 0.5038], ["O", 0.7371, 0.1862, 0.7312], ["Ca", 0.6262, 0.3905, 0.8517], ["Sc", 0.3199, 0.2451, 0.1761], ["O", 0.8453, 0.2533, 0.4821], ["O", 0.7157, 0.5077, 0.0519], ["Sc", 0.5057, 0.4511, 0.4378], ["O", 0.0465, 0.459, 0.7214], ["O", 0.3288, 0.0723, 0.2494], ["O", 0.6888, 0.7666, 0.0467], ["O", 0.9288, 0.2228, 0.9878], ["O", 0.8362, 0.8982, 0.266], ["O", 0.5416, 0.9175, 0.8631], ["Sc", 0.1474, 0.1109, 0.7144], ["Ca", 0.2486, 0.708, 0.4205], ["Sc", 0.7983, 0.3964, 0.3788], ["O", 0.9111, 0.9503, 0.0052], ["Ca", 0.0673, 0.0841, 0.0618], ["Sc", 0.5987, 0.127, 0.0716], ["O", 0.0427, 0.7313, 0.4411], ["Ca", 0.9766, 0.5904, 0.8482], ["Sc", 0.875, 0.1224, 0.8462], ["Sc", 0.895, 0.8066, 0.1113], ["O", 0.5484, 0.5987, 0.8626], ["O", 0.5049, 0.9259, 0.4284], ["O", 0.6731, 0.2885, 0.0417], ["Sc", 0.394, 0.5537, 0.9504], ["O", 0.7775, 0.5144, 0.7926], ["O", 0.5475, 0.0686, 0.6247], ["O", 0.4988, 0.5849, 0.1191], ["O", 0.4563, 0.1115, 0.9566], ["Sc", 0.3617, 0.9626, 0.9003], ["Sc", 0.3473, 0.5783, 0.2214], ["O", 0.1972, 0.6221, 0.6003], ["Sc", 0.8216, 0.8325, 0.6412], ["O", 0.4122, 0.5967, 0.3959], ["O", 0.9048, 0.9179, 0.5022], ["O", 0.5653, 0.2809, 0.4934], ["Sc", 0.7536, 0.5855, 0.6271], ["Ca", 0.904, 0.0727, 0.3699], ["O", 0.9215, 0.6881, 0.6615], ["Ca", 0.03, 0.5548, 0.1817], ["Sc", 0.2303, 0.9212, 0.2279], ["Sc", 0.5566, 0.3958, 0.139], ["Sc", 0.6807, 0.621, 0.1951], ["O", 0.2276, 0.234, 0.0192], ["Sc", 0.2103, 0.7469, 0.0363], ["O", 0.0747, 0.0433, 0.8623], ["O", 0.3839, 0.4012, 0.2598], ["Sc", 0.2426, 0.7212, 0.744], ["Sc", 0.0833, 0.8999, 0.5271], ["Sc", 0.3998, 0.9621, 0.5675], ["O", 0.19, 0.2584, 0.3001], ["Sc", 0.6628, 0.9158, 0.3204], ["O", 0.3158, 0.7645, 0.2112], ["O", 0.6074, 0.7513, 0.2841], ["O", 0.2459, 0.9344, 0.0418], ["O", 0.4993, 0.2603, 0.7692], ["O", 0.0653, 0.7667, 0.1375], ["O", 0.3241, 0.0426, 0.7422], ["O", 0.5704, 0.9902, 0.1884], ["O", 0.0979, 0.0837, 0.5378], ["O", 0.5993, 0.5381, 0.5602], ["O", 0.443, 0.383, 0.9844], ["O", 0.2523, 0.5775, 0.0623], ["O", 0.508, 0.2229, 0.2012], ["O", 0.9796, 0.4662, 0.0053], ["O", 0.4048, 0.7905, 0.6446], ["O", 0.2448, 0.2756, 0.747], ["Sc", 0.5132, 0.7591, 0.7879], ["O", 0.8545, 0.6578, 0.2385], ["Sc", 0.0274, 0.5875, 0.5561], ["Sc", 0.3602, 0.2527, 0.8919], ["Sc", 0.7411, 0.8905, 0.9114], ["O", 0.7083, 0.0642, 0.9371], ["O", 0.1205, 0.7319, 0.8786], ["Sc", 0.8771, 0.7667, 0.3835], ["Sc", 0.9627, 0.3347, 0.606], ["O", 0.2422, 0.9119, 0.4343], ["O", 0.0855, 0.0222, 0.2704], ["O", 0.8941, 0.3834, 0.2385], ["O", 0.8681, 0.4918, 0.519], ["O", 0.6436, 0.4606, 0.2994], ["O", 0.1293, 0.8714, 0.6934], ["O", 0.8575, 0.9486, 0.7713], ["Sc", 0.231, 0.4015, 0.3894], ["Sc", 0.2261, 0.4473, 0.6677], ["O", 0.1823, 0.5479, 0.3122], ["O", 0.1022, 0.4018, 0.5149], ["Sc", 0.4244, 0.2369, 0.6054], ["O", 0.8769, 0.7432, 0.9259], ["Sc", 0.721, 0.6322, 0.918], ["O", 0.9947, 0.2175, 0.734], ["Sc", 0.0119, 0.8766, 0.8543], ["Sc", 0.5848, 0.1003, 0.798], ["Sc", 0.8471, 0.3649, 0.0665], ["Ca", 0.5002, 0.808, 0.1179], ["O", 0.3508, 0.3876, 0.5363], ["O", 0.2941, 0.5447, 0.7999], ["O", 0.6892, 0.0807, 0.3906], ["O", 0.3635, 0.1241, 0.4801], ["Ca", 0.5383, 0.7222, 0.4775], ["Sc", 0.4944, 0.0967, 0.3397], ["O", 0.6928, 0.7617, 0.7595], ["Sc", 0.6901, 0.1701, 0.5492], ["Sc", 0.2022, 0.1052, 0.3905], ["O", 0.3619, 0.7665, 0.9035]]}, "run_times": ["r²SCAN and HSE06 on the channel's crystal in our DFT code (8 atoms): 118 s on 16 vCPUs (AMD EPYC).", "melt and quench of the insulator on the channel with PET-MAD, 10 runs (256 atoms): 795 to 1,354 s each on 16 vCPUs (Intel Xeon).", "r²SCAN relaxation of the stack in our DFT code, 10 runs (256 atoms): 349 to 762 s each on 16 vCPUs (Intel Xeon).", "melt, quench and vibrations of the glass with PET-MAD, on its energy's gradient, 6 runs (108 atoms): 4,487 to 4,565 s each on 4 vCPUs (AMD EPYC).", "r²SCAN relaxation of the glass in our DFT code, 6 runs (108 atoms): 86 to 330 s each on 16 vCPUs (AMD EPYC).", "levels of the glass in our DFT code, once with HSE06 and twice with dielectric-dependent PBE0, 6 runs (108 atoms): 200 to 431 s each on 16 vCPUs (AMD EPYC, Intel Xeon)."]}